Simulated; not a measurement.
{"material": "amorphous Bi₄₃Pb₃₇Ba₂₀ oxide", "nominal_atomic_percent": {"Ba": 9.03, "Bi": 19.41, "O": 54.85, "Pb": 16.7}, "how_its_cells_were_made": "The learned potential PET-MAD-S 1.6 cooled 6 melts of about 101 atoms (starting temperature 4100 to 4500 K) at 91 to 98 K/ps, with its pressure corrected to DFT's, to 45% of their starting temperature, and then to 300 K in a few ps. VASP, in r²SCAN+rVV10 without spin, then relaxed each glass's atoms and volume at 0 K. Springs kept the hot anions from pairing. So fast a quench leaves more disorder than a real glass has, and the composition may really crystallise or unmix.", "cell": "Number 2 of 5. One cell's values scatter about the glass's.", "atoms_in_the_cell": {"Ba": 9, "Bi": 20, "O": 56, "Pb": 17}, "structure": {"method": "A learned potential's quench, last relaxed in r²SCAN+rVV10 by our DFT code.", "cubic_cell_side_angstrom": 12.93, "positions_angstrom": {"Ba": [[6.24, 9.2, 2.68], [6.42, 3.69, 8.37], [9.71, 3.55, 1.53], [6.17, 2.79, 12.73], [4.43, 0.26, 9.94], [8.22, 11.14, 12.39], [12.43, 6.02, 9.18], [11.68, 10.25, 10.81], [9.07, 5.96, 7.41]], "Bi": [[10.96, 9.26, 7.21], [4.07, 5.68, 2.31], [4.74, 12.31, 1.71], [2.62, 9.66, 3.88], [11.34, 0.08, 0.7], [1.47, 0.06, 3.1], [1.24, 7.6, 12.16], [0.37, 3.33, 2.82], [4.71, 9.77, 11.62], [6.52, 6.52, 12.56], [1.63, 11.71, 12.79], [11.35, 0.37, 4.66], [10.82, 2.7, 7.94], [8.77, 8.26, 10.16], [1.04, 1.9, 9.11], [3.6, 4.48, 10.51], [9.17, 7.81, 4.56], [9.35, 1.26, 10.93], [10.78, 6.98, 12.77], [8.14, 0.56, 2.39]], "O": [[7.56, 0.22, 10.39], [0.3, 4.24, 4.68], [9.03, 3.48, 8.51], [11.4, 4.56, 7.23], [7.64, 2.49, 3.52], [5.09, 5.15, 11.99], [8.57, 1.5, 12.82], [4.38, 10.76, 3.98], [4.76, 3.72, 1.85], [10.25, 2.45, 5.87], [4.06, 7.84, 3.69], [7.08, 7.32, 4.57], [9.03, 10.43, 9.85], [5.83, 10.84, 10.23], [5.12, 7.85, 10.95], [11.55, 2.24, 3.31], [1.57, 11.53, 4.67], [10.57, 3.6, 12.07], [12.55, 5.98, 11.9], [7.87, 4.9, 0.19], [1.33, 9.36, 10.93], [12.24, 8.44, 12.55], [9.9, 11.65, 1.45], [5.07, 5.21, 4.13], [2.16, 11.33, 1.9], [2.83, 9.55, 6.07], [7.24, 5.98, 9.17], [4.35, 5.4, 8.72], [9.62, 8.77, 12.01], [7.12, 11.84, 3.15], [6.13, 9.76, 0.16], [8.82, 9.52, 3.47], [1.13, 0.67, 0.73], [3.52, 0.78, 2.65], [2.47, 3.32, 8.66], [7.54, 4.39, 5.88], [9.3, 0.4, 4.32], [1.51, 6.28, 7.47], [8.92, 8.68, 6.43], [5.71, 6.73, 1.56], [4.92, 2.81, 10.32], [11.35, 7.53, 6.11], [12.13, 4.53, 1.66], [3.62, 12.07, 7.42], [10.49, 12.55, 11.59], [4.0, 0.11, 12.68], [1.76, 6.71, 10.31], [9.91, 6.34, 10.86], [6.03, 1.07, 1.78], [10.72, 11.1, 4.85], [12.51, 11.38, 0.11], [10.53, 8.09, 8.95], [12.61, 3.29, 9.81], [2.01, 1.17, 10.79], [0.28, 8.8, 7.78], [12.15, 12.39, 2.81]], "Pb": [[11.1, 4.43, 4.97], [0.72, 7.58, 5.91], [5.01, 7.03, 5.44], [5.07, 2.33, 3.52], [11.13, 10.27, 2.75], [8.79, 4.46, 11.01], [8.43, 11.21, 5.03], [2.22, 8.44, 9.0], [4.82, 10.67, 6.27], [2.71, 1.97, 12.84], [5.58, 7.35, 8.84], [7.31, 5.02, 3.78], [12.69, 3.79, 12.23], [2.86, 4.71, 6.97], [1.59, 11.32, 6.89], [7.48, 11.55, 8.86], [8.04, 2.11, 5.67]]}}, "density": {"method": "The volume that VASP's r²SCAN+rVV10 gave after the learned potential's quench.", "known_error": "It was 4% from the measured density (root mean square) in 45 oxide glasses and dense films.", "g_per_cm3": 7.55}, "thermal_conductivity": {"method": "Calculated by the harmonic theory of Allen and Feldman, in r²SCAN+rVV10 without spin, by our plane-wave PAW DFT code. That relaxed the cell's atoms again at its volume, to 0.003 eV/Å, and found its force constants by perturbation theory, at 500 eV and Γ. They were interpolated to 4×4×4 wavevectors, with the long-ranged forces of the Born charges. A mode's diffusivity sums its couplings to the others by the heat flux, and we gave that sum's delta function a Gaussian's standard deviation of 0.59 meV, which is four spacings of the lower half of the modes. The modes have Bose–Einstein statistics, and the structure is frozen at every temperature. Anharmonicity, the long free paths of sound waves, any electrons' heat and a film's interfaces are left out.", "known_error": "It usually reads low, and it failed its check on films. For about 55 bulk oxide glasses at room temperature, it gave a median 0.8 of the measured value, and 0.65 to 1.1 for eight in ten. About a quarter of those were measured as diffusivities, which we multiplied by our own heat capacities. For 19 oxide and nitride films the median was 0.8 too, but that range was 0.5 to 1.6, and it predicted the changes between one laboratory's films no better than assuming none. In–Zn and In–Ga–Zn oxides read 0.45 to 0.75, and no oxide of Hf or Zr could be checked. Other temperatures are nearly unchecked, and the cold values can be much lower still, as Si₃N₄'s was at 100 K.", "at_300_k_w_per_m_k": 0.34, "along_x_y_and_z_at_300_k_w_per_m_k": [0.351, 0.349, 0.32], "by_temperature_w_per_m_k": {"100 K": 0.209, "150 K": 0.261, "200 K": 0.298, "250 K": 0.323, "300 K": 0.34, "400 K": 0.36, "500 K": 0.371, "600 K": 0.377}}, "dielectric_response": {"method": "Perturbation theory in r²SCAN+rVV10 by our DFT code, on a shifted 2×2×2 mesh, with the ions' part from the harmonic modes at Γ. One soft mode can dominate that part in a cell.", "known_error": "These weren't themselves checked against measurements. In 356 oxide cells both constants were a median 2% above those of a method in VASP, whose static constant erred by about 25% against measured oxides. That one was 1.6 to 1.8 times too high for five of nine films with much La or Zr, and only 0.4 to 0.6 of the four highest measured constants, those of Nb₂O₅, SrTa₂O₆, LaLuO₃ and a bismuth borate.", "electronic_dielectric_constant": 4.71, "static_dielectric_constant": 19.0, "mean_born_charges_e": {"Ba": 2.78, "Bi": 3.36, "O": -2.43, "Pb": 2.57}}, "notes_on_the_results": {"remarks": ["One melt gave no relaxation. The relaxation stalled."]}, "run_times": ["r²SCAN+rVV10 relaxation, perturbation theory with a field and Allen–Feldman sums in our DFT code (102 atoms): 2,494 s on 16 vCPUs (AMD EPYC)."]}